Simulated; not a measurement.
{"formula": "V6IrPd", "space_group": "Pm-3", "property": "optical response and colour of a metal", "method": {"name": "r²SCAN", "program": "dft", "known_error": "In our tests on 21 metals, its reflectance near 633 nm missed the measured one by 4 percentage points in the median, but by 19 to 28 in copper, TiN and AuAl₂, and in an earlier test by 38 in VN."}, "notes": ["The spectrum is that of independent particles, without local fields or spin–orbit coupling. The free electrons' damping isn't calculated, but taken as 0.1 eV. The transitions between bands are smeared by 0.1 eV, and their lifetimes, which would smooth peaks and dips, are left out.", "A reflectance is a flat surface's at normal incidence, and the colour is that of its mirror reflection in daylight. They and ε are means over polarisations. The film is free-standing and has that mean ε, and the sunlight is AM1.5G. The sphere is far smaller than the wavelength, and a value for a range is a mean over photon energy.", "The lowest plasmon is taken as the first energy at which ε₁ rises through zero with an ε₂ under 2, or under 5 if that zero is sharp. The strongest peak of energy loss can lie far higher. Over 8 eV ε₁ often grazes zero, so the plasmon can be many eV wide, and another zero could have counted. Its energy hasn't been tested against measurement."], "values": {"unscreened_plasma_energy_of_free_electrons_eV": 3.24, "lowest_plasmon_eV": 10.66, "interband_onset_eV": null, "reflectance_percent": {"450 nm": 62, "550 nm": 67, "633 nm": 69, "650 nm": 70}, "permittivity_at_633_nm": {"ε1": -12, "ε2": 37}, "interband_ε2": {"0.5 eV": 115, "0.75 eV": 80, "1 eV": 55, "1.25 eV": 57, "1.5 eV": 59, "2 eV": 35, "3 eV": 18, "5 eV": 9.3}, "plasmonic_quality_−ε1/ε2_at_633_nm": 0.33, "colour_CIELAB": {"L*": 85, "a*": 0, "b*": 4, "C*": 4}, "sunlight_absorbed_by_an_opaque_piece_percent": 33, "daylight_through_a_10_nm_film_percent": 13, "absorption_of_a_small_sphere_in_water_um2_per_um3": {"400 to 700 nm": 11, "700 to 1350 nm": 2.5}, "mean_interband_ε2_from_800_to_2500_nm": 69}, "structure": {"cell": {"a": 4.766}, "sites": [["V", "6f", 0.2478, 0, 0.5], ["Ir", "1a", 0, 0, 0], ["Pd", "1b", 0.5, 0.5, 0.5]], "relaxed_in": "r²SCAN", "starting_structure": "a calculated one from the Open Quantum Materials Database"}, "ground_state": {"method": "r²SCAN", "program": "dft", "energy_above_hull_meV_per_atom": 14, "magnetic_order": "none"}, "notes_on_the_results": {"notes": ["The mean ε₁ first rises through zero at 0.39 eV, but with an ε₂ of 137 that is too damped to count as a plasmon. The lowest zero that is sharp, or has little loss, is the plasmon at 10.66 eV.", "Up to 8 eV, the mean ε₂ of the transitions between bands has a local peak of 21 at 3.7 eV. It is already over 1 at 0.3 eV, the lowest energy that is looked at, so no onset is given. A clear window, in which it stays under 1 just above the plasmon, is looked for only where the plasmon lies under 5 eV.", "The absorption of a small sphere of it in water has no strong, clear peak between 0.5 and 5 eV, but rises to 57 μm² per μm³ by 5 eV. The sphere's plasmon needs ε₁ near −3.5 and a small ε₂."]}, "run_times": {"this_property": ["r²SCAN single point with independent-particle optics (8 atoms, 9×9×9 k-mesh, 133 bands, k·p interpolation between the k-points): 48 s on 4 vCPUs (AMD EPYC)."]}}